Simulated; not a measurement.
{"formula": "Cs2InNpBr6", "space_group": "Pmmn", "property": "orbital make-up of the electronic states", "method": {"name": "r²SCAN+U (U = 1 eV on Np), with Löwdin's projections of the states", "program": "dft", "known_error": "We haven't tested it with a U on an f shell, and without a U another choice of orbitals often changes a share by 10 to 60% of itself, and typically moves a centre by 0.1 eV, or by 0.3 for an early metal's d and 0.7 for a metal's p."}, "notes": ["The DFT code projects the states on free atoms' orbitals, made orthogonal by Löwdin's method, and our own script averages over energy, so counts and shares are approximate.", "A shell's centre is the mean energy of the middle 80% of its filled states, over all its element's atoms, and its marks are the means around their 10% and 90% points. Its count includes its share of the bonds, so a formally empty shell has one too.", "Energies are from the valence-band top, and states are counted down to −12 eV, or −17 for Cs 5p, In 5s, In 5p, Np 6d and Br 4p. A shell may have gaps between its marks, so its centre is a mean and needn't be a level. Weight in a distant band can pull a mark far out, and the centre too.", "The U lowers the filled states of the shell that it acts on and raises the empty ones, so these figures depend on its size.", "In reality the 5f states of Np are much changed by spin–orbit coupling and by correlation, which are left out, so their figures are only a rough guide.", "The shares of the highest filled and the lowest empty state are means over any states that are degenerate with them. Those within 0.3 eV can differ, since a flatter band nearby can outweigh that state.", "The rest of the states lies in shells that aren't named, such as most elements' outer s, or in no orbital, as between the atoms. Most metals' empty p shells aren't projected on, so their neighbours' counts and shares take in part of that weight.", "The empty d shell of Cs isn't projected on, so the other atoms' shares take in part of that weight.", "The d shell of Np is wide enough to take in part of the neighbours' states, so its weight in the filled states can be too high.", "These states are calculated without spin–orbit coupling, which would split Br 4p, Cs 5p and In 5p.", "The remaining notes are on the crystal's structure and ground state.", "The ground state's moments on neptunium are the spins alone, without the orbital moments that spin–orbit coupling brings. The real moments on neptunium, and their order, may be quite different, or they may vanish.", "r²SCAN+U can choose the wrong magnetic order, or give one to a crystal that really has none."], "caution": "The crystal's structure or ground state is in some doubt; see the notes after the results.", "structure": {"origin_choice": 2, "cell": {"a": 8.174, "b": 12.02, "c": 9.072}, "sites": [["Cs", "4e", 0.25, 0.0266, 0.2002], ["In", "2a", 0.25, 0.25, 0.7155], ["Np", "2b", 0.25, 0.75, 0.7839], ["Br", "4e", 0.25, 0.5091, 0.7947], ["Br", "4f", 0.009, 0.25, 0.4291], ["Br", "4f", 0.508, 0.25, 0.9798]], "relaxed_in": "r²SCAN+U (U = 1 eV on Np)", "starting_structure": "a calculated one from the Alexandria database"}, "values": {"filled_shells": {"Cs 5p": {"electrons_per_atom": 6.0, "centre_eV": -8.59, "lower_mark_eV": -8.6, "upper_mark_eV": -8.5}, "In 5s": {"electrons_per_atom": 1.9, "centre_eV": -2.81, "lower_mark_eV": -5.0, "upper_mark_eV": -0.7}, "In 5p": {"electrons_per_atom": 0.8, "centre_eV": null, "lower_mark_eV": null, "upper_mark_eV": -2.5}, "Np 6d": {"electrons_per_atom": 1.8, "centre_eV": null, "lower_mark_eV": null, "upper_mark_eV": -2.5}, "Np 5f": {"electrons_per_atom": 4.2, "centre_eV": -0.59, "lower_mark_eV": -2.1, "upper_mark_eV": -0.3}, "Br 4p": {"electrons_per_atom": 5.5, "centre_eV": -2.72, "lower_mark_eV": -3.7, "upper_mark_eV": -2.0}}, "shares_within_0.3_eV_of_the_valence_band_top_percent": {"Np 5f": 69, "Br 4p": 20, "In 5s": 8, "Np 6d": 1, "In 5p": 1, "the rest": 1}, "shares_within_0.3_eV_of_the_conduction_band_bottom_percent": {"Np 5f": 92, "In 5p": 2, "Br 4p": 2, "Np 6d": 1, "the rest": 2}, "shares_of_the_highest_filled_state_percent": {"Np 5f": 50, "Br 4p": 30, "In 5s": 18, "the rest": 1}, "shares_of_the_lowest_empty_state_percent": {"Np 5f": 95, "In 5p": 3, "the rest": 2}, "other_spins_edge_below_the_valence_band_top_eV": 0.56, "other_spins_edge_above_the_conduction_band_bottom_eV": 0.43, "top_and_bottom_have_opposite_spins": false}, "ground_state": {"method": "r²SCAN+U", "program": "dft", "energy_above_hull_meV_per_atom": 42, "magnetic_order": "ferromagnetic", "kind_of_order_is_decided_in_this_method": false}, "notes_on_the_results": {"notes": ["Part of In 5p lies far down, among the s bands, which pull its lower mark down to −14.9 eV, and can pull its centre too, which comes out at −5.25 eV, so neither is given as a value.", "Part of Np 6d lies far down, among the s bands, which pull its lower mark down to −15.0 eV, and can pull its centre too, which comes out at −4.78 eV, so neither is given as a value.", "The highest energy at which Cs 5p holds most of the states is −8.52 eV, and the next band begins 3.25 eV above that.", "The remaining notes are on the crystal's structure and ground state.", "The magnetic order is undecided, since the lowest states are too close to rank with confidence. The spins lie 8.2 Å or more apart and hardly couple, so they would be paramagnetic at all but the lowest temperatures.", "The gap depends on the order: in r²SCAN+U and on the same k-points, another state, with opposed spins and no net moment, has a gap that is 0.13 eV wider.", "The electrons with a U may settle in several states, and this is the lowest that a search found in this cell."]}, "run_times": {"this_property": ["r²SCAN+U single point with density of states (20 atoms, 3×3×3 k-mesh, 210-point k-mesh for the density of states, spin-polarised): 1.8 min on 16 vCPUs (Intel Xeon)."]}}